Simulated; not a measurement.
{"formula": "ThCuSb", "space_group": "P-6m2", "property": "band gap", "method": {"name": "HSE06, without phonons or spin–orbit coupling, but for the values that name the coupling", "program": "dft", "known_error": "In our tests HSE06 closed several narrow gaps, of up to 0.3 eV, and an optical one of 0.75 eV. A zero can also be false where the real crystal has a lower symmetry."}, "values": {"band_gap_eV": 0.0, "band_gap_with_spin_orbit_eV": 0.0}, "structure": {"cell": {"a": 4.346, "c": 4.289}, "sites": [["Th", "1a", 0, 0, 0], ["Cu", "1d", "1/3", "2/3", 0.5], ["Sb", "1f", "2/3", "1/3", 0.5]], "relaxed_in": "r²SCAN", "starting_structure": "a calculated one from the Alexandria database"}, "ground_state": {"method": "r²SCAN", "program": "dft", "energy_above_hull_meV_per_atom": 38, "band_gap_eV": 0.0, "band_gap_with_spin_orbit_eV": 0.0, "magnetic_order": "none"}, "notes_on_the_results": {"notes": ["The valence and conduction bands overlap, by at least 0.42 eV.", "When HSE06 is made self-consistent with spin–orbit coupling, any gap is still under 0.05 eV."]}, "run_times": {"this_property": ["HSE06 single point with band energies (3 atoms, 252 k-points, bands at 11 k-points): 23 s on 16 vCPUs (Intel Xeon).", "HSE06+SOC single point with band energies (3 atoms, 252 k-points, bands at 3 k-points): 77 s on 16 vCPUs (AMD EPYC).", "Together these used 27 vCPU-minutes."]}}